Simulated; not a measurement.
{"formula": "SnSiP", "space_group": "Cmcm", "property": "Mössbauer parameters", "of": {"nucleus": "119Sn"}, "method": {"name": "r²SCAN+rVV10", "program": "dft", "known_error": "In our tests its isomer shifts missed 27 measured ones by 0.12 mm/s on average, and its splittings were typically a quarter off, and too large for tin(II)."}, "notes": ["The parameters are for atoms at rest. Velocities are for the γ ray of 23.87 keV. The splitting has the sign of eQVzz, for the excited level's tabulated quadrupole moment Q of −132 mb (Stone, IAEA, INDC(NDS)-0833, 2021).", "The isomer shift is against CaSnO₃ or SnO₂, from the density at the nucleus by a straight line that is fitted to the measured shifts of 27 sites. How well it ranks similar crystals hasn't been tested.", "Spin–orbit coupling is left out, which can move the gradients at and beside Sn. In our tests it moved some heavy elements' by next to nothing, and Bi's in Bi₂Se₃ by over half.", "Where the asymmetry is near 1, the signs and Vzz's axis say little."], "structure": {"cell": {"a": 3.484, "b": 18.958, "c": 4.129}, "sites": [["Sn", "4c", 0, 0.1958, 0.25], ["Si", "4c", 0, 0.4683, 0.25], ["P", "4c", 0, 0.8939, 0.25]], "relaxed_in": "r²SCAN+rVV10", "starting_structure": "a calculated one from the Alexandria database"}, "values": {"sites": {"Sn": {"isomer_shift_mm_per_s": 2.87, "quadrupole_splitting_mm_per_s": -0.77, "Vzz_1e21_V_per_m2": 8.11, "asymmetry": 0.95, "Vzz_axis": "along c"}}}, "ground_state": {"method": "r²SCAN+rVV10", "program": "dft", "energy_above_hull_meV_per_atom": 74, "magnetic_order": "none"}, "notes_on_the_results": {"notes": ["By Löwdin's projections, Sn's valence shell holds 1.67 s and 2.23 p electrons, of which the p orbital along the axis of Vzz holds 0.64 electrons, and the two across it 0.80 each on average. These counts move charge from anions to cations, so they compare only between sites with like neighbours, and to about 0.03 electron. In our tests an imbalance of under 0.2 electron followed the gradient poorly. In a few test crystals an s electron was worth about +3.6 mm/s of shift, and a p electron −0.4."]}, "run_times": {"this_property": ["r²SCAN+rVV10 single point with electric field gradients, 2 runs (6 atoms): 4 s (1,404 k-points) and 12 s (3,000 k-points) on 16 vCPUs (AMD EPYC).", "r²SCAN+rVV10 single point (6 atoms, 630 k-points): 18 s on 4 vCPUs (AMD EPYC).", "Together these used 5.5 vCPU-minutes."]}}